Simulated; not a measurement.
{"fragment": "CH3CH(CH3)OH", "formula": "C3H8O", "covered_by": "CH2CHCHCH2*, 2 in the cell, or 1.8 a nm²", "face": "Mo(110)", "about": "Part of a network of reactions for the thermal atomic layer deposition of Mo on itself. The slab was cut from the crystal at rev-vdW-DF2's lattice (a = 3.149 Å), and is 6.7 Å thick, with its lowest 50% of atoms held. In rev-vdW-DF2's tests of this slab with Cl, CO and an adatom, a finer k-mesh than the energies' moved an energy of adsorption by up to 0.03 eV (1.5%), a wider cell (where the site was the same) by 0.02 eV (0.8%), and more held layers by 0.02 eV (0.9%), where the percentages are of those energies' mean size. ", "method": "Plane-wave PAW DFT in our DFT code. rev-vdW-DF2 made the structures and vibrations, from starts that learned potentials proposed, and r²SCAN+rVV10, optB88-vdW and RPBE are single points on those structures. optB88-vdW is close kin to rev-vdW-DF2, so their agreement shows little. RPBE has no dispersion, so it binds large fragments too weakly, to the slab and to each other. A star marks what is adsorbed. Energies are electronic, with no zero-point energy unless they say so. PET-MAD ran with D3 dispersion. The slab is Mo64, with its lowest 32 atoms held, in a cell of 1.12 nm² by 25 Å, with a dipole correction. Its k-mesh is 2×2 shifted for structures and 3×3 for energies, which are extrapolated from a Gaussian smearing of 0.2 eV. Each energy had a search for lower electronic states. rev-vdW-DF2's also tested for a magnet, and the other methods have spin only where it found one. In a bond or a structure the slab's atoms are marked (s) and the layer's (l), and z is from the slab's highest atom under the layer alone. Atoms count as bonded within 1.22 times the sum of their covalent radii plus 0.1 Å, and hollows of different stacking aren't told apart. Wavenumbers are with the slab held still, so by the reduced mass the stretch of a bond to one of its atoms is too low, by up to about half where that atom is much the lighter. The layer is held still too, so the stretch of a heavy atom's bond to one of its light atoms can be several times too low. The layer's copies are spectators, and whatever the equation names is added to them. Every structure has that same count, which stay whole on the slab but are arranged anew, and its energy is taken against the layer alone, as its own search arranged it, which needn't be the lowest way. What is added can squeeze the spectators into the rest of a small cell, which can cost more than on a wide face at this coverage. Only a metal atom that is added, bare or in a complex, may bond to spectators, and not if one of its ligands is their like. Any other bond to one counts as another species, and so as another step. Whether such a layer would form, or last at a process's temperature, isn't tested here.", "the_layer_alone_in_rev-vdW-DF2": {"copies_by_their_bonds": {"C to 2 Mo (×4); H to 1 Mo": 1, "C to 1 Mo; C to 2 Mo (×2); C to 3 Mo; H to 1 Mo (×2)": 1}}, "known_errors": ["Against 9 binding energies of H, O and small molecules on Ru, Rh and Ir, derived from measurements, the mean absolute error was 0.33 eV (29% of the mean size) in rev-vdW-DF2, 0.49 (43%) in r²SCAN+rVV10, 0.33 (29%) in optB88-vdW and 0.29 (25%) in RPBE. In rev-vdW-DF2, all of them were too strong. RPBE's error is mostly that of NH₃ and two alkanes, which it binds too weakly or not at all. In rev-vdW-DF2, 7 differences between them of over 0.2 eV (0.61 on average) were 25% off, and 100% had the right sign. So rev-vdW-DF2 missed our pass mark (0.2 eV and 25%, with differences under 50% off and 85% right in sign). Trends between faces are barely tested. No measured case had a halogen, a precursor or a large ligand, or was on Mo or a compound.", "That check is of clean faces. Among spectators only two values were checked, water's binding among O on Ru and CO's barrier to burning among O on Rh (with 0.44 of a layer, against the measured 0.5), and the mean absolute error was 0.18 eV (20% of the mean size) in rev-vdW-DF2, 0.33 (37%) in r²SCAN+rVV10, 0.18 (21%) in optB88-vdW and 0.27 (30%) in RPBE. These are too few for a pass.", "A lower arrangement may exist. A fragment that is no step's reactant has seldom had such a start.", "Of 161 random states and tops on covered faces, a search twice as long from another seed found one lower by over 0.1 eV for 29 (18%), by 1.12 eV at most, and only a higher one for 25. It found one for 1 of the 2 that had none.", "In 14 random cases with no spin in the narrower cells, VASP's r²SCAN+rVV10 gave the saddles' heights over their two ends within 0.008 eV of this program's on average (1.0% of their mean size), and 0.04 eV at worst."], "search": "The learned potential PET-MAD relaxed 72 starts, and then 32 changes to the lowest. Another learned potential relaxed the lowest again. DFT relaxed 5 of the proposed structures.", "reaction": "CH3CH(CH3)OH(g) → CH3CH(CH3)OH*", "its_energy_eV": {"covered": {"rev-vdW-DF2": -0.8, "r²SCAN+rVV10": -0.96, "optB88-vdW": -0.88, "RPBE": 0.18, "range": "1.14 eV, 162% of their mean size (0.16 eV without RPBE)", "signs": "differ, but only by RPBE's"}, "clean": {"rev-vdW-DF2": -1.03, "r²SCAN+rVV10": -1.19, "optB88-vdW": -1.08, "RPBE": -0.13}}, "rise_from_the_clean_face_eV": {"rev-vdW-DF2": 0.23, "r²SCAN+rVV10": 0.24, "optB88-vdW": 0.2, "RPBE": 0.31, "range": "0.11 eV, 45% of their mean size (0.04 eV without RPBE)", "signs": "agree"}, "in_rev-vdW-DF2": {"bonded": "O to 2 Mo", "bonded_on_the_clean_face": "O to 2 Mo", "bonds_to_the_slab_Å": {"O11–Mo(s)": [2.37, 2.38]}, "own_bonds_Å": {"C1–C5": 1.51, "C5–C7": 1.51, "C5–O11": 1.49}, "bader_charge_e": -0.09, "bader_charges_e": {"C1": 0.02, "C5": 0.39, "C7": 0.01, "O11": -1.11}, "work_function_eV": {"the_layer_alone": 3.86, "with_it": 3.17}, "wavenumbers_cm-1": "50 56 71 135 138 204 232 278 367 437 480 524 746 874 909 920 1003 1116 1133 1190 1297 1318 1349 1365 1425 1426 1438 1448 2897 2921 2926 2993 2995 3004 3009 3252", "to_the_nearest_spectators_Å": ["H12–H(l) 2.30", "H10–H(l) 2.55"], "structure_Å": "C1 0.00 0.00 3.84; H2 -0.07 1.02 4.25; H3 0.90 -0.07 3.21; H4 0.10 -0.70 4.69; C5 -1.23 -0.35 3.03; H6 -1.12 -1.35 2.58; C7 -2.55 -0.23 3.78; H8 -2.55 -0.92 4.64; H9 -2.70 0.79 4.16; H10 -3.38 -0.49 3.11; O11 -1.27 0.53 1.84; H12 -1.46 1.48 2.08; Mo(s) -2.66 0.49 -0.09; Mo(s) 0.14 0.40 -0.07; H(l) -0.41 3.50 1.86; H(l) -5.21 0.90 2.01"}, "run_times": ["a search for a fragment's layers with the learned potential PET-MAD (114 atoms): 840 s on 16 vCPUs (AMD EPYC).", "anneals by molecular dynamics, and relaxations with a learned potential, and not DFT (84 atoms): 120 s on one shared H100.", "relaxations with a learned potential, and not DFT, 2 runs (84 to 96 atoms): 1 to 2 s each on one shared H100.", "rev-vdW-DF2 relaxation of a slab in our DFT code, 9 runs (84 to 96 atoms): 75 to 255 s each on 16 vCPUs (AMD EPYC, Intel Xeon).", "rev-vdW-DF2 single point on a slab in our DFT code, with a search for lower electronic states, 4 runs (84 to 96 atoms): 36 to 600 s each on 16 vCPUs (AMD EPYC, Intel Xeon).", "a search for a fragment's poses with the learned potential PET-MAD (76 atoms): 435 s on 16 vCPUs (AMD EPYC).", "a search for a fragment's poses among spectators with the learned potential PET-MAD (96 atoms): 666 s on 16 vCPUs (Intel Xeon).", "r²SCAN+rVV10 single point on a slab in our DFT code, with a search for lower electronic states, 2 runs (84 to 96 atoms): 210 to 217 s each on 16 vCPUs (AMD EPYC).", "optB88-vdW single point on a slab in our DFT code, with a search for lower electronic states, 2 runs (84 to 96 atoms): 64 to 94 s each on 16 vCPUs (AMD EPYC).", "RPBE single point on a slab in our DFT code, with a search for lower electronic states, 2 runs (84 to 96 atoms): 46 to 47 s each on 16 vCPUs (AMD EPYC).", "rev-vdW-DF2 force constants of an adsorbate by finite differences in our DFT code, 2 runs (96 atoms): 528 to 1,759 s each on 16 vCPUs (AMD EPYC, Intel Xeon)."]}